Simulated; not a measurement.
{"material": "amorphous Ge₁₃Te₅₂S₃₅", "nominal_atomic_percent": {"Ge": 13.0, "S": 35.0, "Te": 52.0}, "how_its_cells_were_made": "A learned potential (a NEP) cooled 6 melts of about 100 atoms (starting temperature 1200 K) at 0.7 K/ps, under 0.3 GPa, and another, PET-MAD, annealed them. VASP, in r²SCAN+rVV10 without spin, then relaxed each glass's atoms and volume at 0 K. The melts were cooled under a load, which was chosen to bring six trial glasses near their measured densities. So fast a quench leaves more disorder than a real glass has, and the composition may really crystallise or unmix.", "cell": "Number 1 of 6. One cell's values scatter about the glass's.", "atoms_in_the_cell": {"Ge": 13, "S": 35, "Te": 52}, "structure": {"method": "A learned potential's quench, last relaxed in r²SCAN+rVV10 by our DFT code.", "cubic_cell_side_angstrom": 14.613, "positions_angstrom": {"Ge": [[8.34, 11.59, 12.57], [12.99, 0.68, 7.7], [12.2, 2.01, 11.89], [9.85, 12.6, 3.65], [0.54, 13.92, 14.37], [10.92, 3.3, 8.5], [6.12, 14.23, 12.0], [3.12, 8.45, 1.1], [11.64, 0.81, 4.42], [13.1, 13.13, 2.29], [12.71, 13.58, 10.11], [6.76, 12.12, 9.43], [0.96, 1.67, 12.69]], "S": [[8.87, 13.01, 1.67], [5.04, 12.72, 10.75], [9.33, 2.13, 7.5], [13.42, 12.55, 0.16], [1.2, 14.06, 12.24], [12.1, 0.51, 2.26], [14.53, 14.38, 9.05], [10.4, 11.39, 13.42], [10.64, 11.45, 7.6], [1.18, 9.51, 0.8], [6.23, 1.56, 10.87], [11.83, 11.57, 3.27], [2.93, 2.66, 12.78], [12.7, 11.42, 10.55], [12.55, 11.32, 6.95], [10.65, 3.12, 10.75], [4.2, 8.08, 13.8], [11.64, 2.58, 14.0], [0.0, 1.46, 0.08], [10.35, 5.39, 7.96], [8.28, 13.82, 12.38], [6.95, 10.77, 14.02], [13.38, 14.59, 5.61], [11.45, 3.01, 4.74], [4.8, 14.27, 13.76], [14.21, 2.79, 11.32], [7.08, 2.54, 4.63], [12.13, 14.4, 12.09], [11.04, 6.15, 0.16], [7.89, 13.83, 8.61], [13.01, 2.9, 7.82], [11.2, 14.43, 8.68], [2.86, 6.52, 2.14], [9.82, 14.33, 5.06], [8.18, 10.73, 10.45]], "Te": [[8.13, 3.99, 6.21], [13.02, 7.66, 2.27], [7.33, 7.17, 5.64], [3.07, 2.16, 9.07], [3.63, 4.86, 8.83], [5.13, 6.68, 3.73], [9.14, 6.88, 3.03], [4.9, 13.94, 5.82], [14.3, 8.37, 6.04], [5.47, 7.67, 7.88], [6.0, 0.79, 8.53], [10.72, 8.1, 10.86], [13.79, 10.11, 8.72], [1.7, 6.02, 11.98], [0.71, 2.3, 3.44], [0.46, 9.38, 3.19], [7.4, 7.4, 9.98], [10.53, 9.08, 14.23], [1.98, 8.31, 10.36], [0.26, 5.64, 5.99], [8.13, 10.89, 4.59], [14.24, 4.84, 2.48], [7.4, 4.68, 10.19], [9.17, 2.69, 13.83], [6.72, 13.83, 2.47], [2.77, 4.31, 0.04], [8.19, 8.95, 1.3], [8.47, 3.02, 1.83], [9.3, 9.57, 6.76], [4.41, 10.33, 12.88], [7.04, 6.48, 14.11], [0.95, 5.57, 8.7], [3.41, 7.74, 5.52], [2.91, 10.93, 8.11], [13.75, 6.15, 13.21], [11.34, 7.92, 4.48], [3.27, 10.5, 4.5], [11.54, 3.95, 2.53], [1.69, 10.4, 12.1], [3.23, 2.66, 2.43], [5.54, 11.1, 7.28], [1.74, 2.06, 6.58], [6.0, 4.32, 12.61], [13.1, 8.62, 12.26], [4.74, 10.19, 2.25], [11.91, 7.23, 8.47], [2.38, 13.72, 7.03], [2.51, 13.13, 1.25], [0.89, 13.43, 3.43], [9.49, 5.57, 13.11], [6.2, 1.16, 0.61], [4.66, 2.24, 5.42]]}}, "density": {"method": "The volume that VASP's r²SCAN+rVV10 gave after the learned potential's quench.", "known_error": "It was about 4% under the measured density in 32 chalcogenide glasses and films.", "g_per_cm3": 4.63}, "thermal_conductivity": {"method": "Calculated by the harmonic theory of Allen and Feldman, in r²SCAN+rVV10 without spin, by our plane-wave PAW DFT code. That relaxed the cell's atoms again at its volume, to 0.003 eV/Å, and found its force constants by perturbation theory, at 300 eV and Γ. They were interpolated to 4×4×4 wavevectors. The long-ranged forces of the Born charges are left out in this cell, where the filled and empty levels at that k-point, which may be a defect's, lie within 0.5 eV, and the levels there are smeared by 0.05 eV. A mode's diffusivity sums its couplings to the others by the heat flux, and we gave that sum's delta function a Gaussian's standard deviation of 0.37 meV, which is four spacings of the lower half of the modes. The modes have Bose–Einstein statistics, and the structure is frozen at every temperature. Anharmonicity, the long free paths of sound waves, any electrons' heat and a film's interfaces are left out.", "known_error": "It usually reads low, and it failed its check on changes. For about 35 chalcogenide glasses and films at room temperature, it gave a median of about 0.75 of the measured value, and 0.6 to 1.15 for eight in ten. Most bulk selenides read about 0.7, as did Ge₂Sb₂Te₅, the best-measured film, while one laboratory's films and two Te-rich glasses mostly read high. It followed the changes among bulk Ge–Ga–Se glasses, but among like tellurides it did worse than assuming none. Other temperatures are unchecked, and many such glasses soften or crystallise below 600 K.", "cautions": ["Some of these results are doubtful; see the notes after them."], "at_300_k_w_per_m_k": 0.142, "along_x_y_and_z_at_300_k_w_per_m_k": [0.137, 0.14, 0.15], "by_temperature_w_per_m_k": {"100 K": 0.132, "150 K": 0.138, "200 K": 0.14, "250 K": 0.142, "300 K": 0.142, "400 K": 0.143, "500 K": 0.143, "600 K": 0.144}, "notes_on_the_results": {"cautions": ["In this cell, some interpolated modes away from Γ are imaginary, and are left out."]}}, "run_times": ["r²SCAN+rVV10 relaxation, perturbation theory and Allen–Feldman sums in our DFT code (100 atoms): 853 s on 16 vCPUs (AMD EPYC)."]}